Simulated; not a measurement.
{"formula": "KHC3O2", "space_group": "P2_1/c", "property": "lattice thermal conductivity", "of": {"temperature_K": 300}, "method": {"name": "the phonons' Boltzmann equation with three-phonon, four-phonon and isotope scattering, and wave-like tunnelling between branches, on forces from r²SCAN", "program": "The DFT code, and phono3py 4.13, with our own scripts for the force constants, the four-phonon rates and the isotopes' scattering", "known_error": "In our test of r²SCAN near 300 K on 44 crystals that are bonded in three dimensions, it lay typically 13% above single crystals' measured values and 50% above polycrystals', and one in ten was off by a factor of 2. None of those was a metal or a magnet, or held hydrogen. Our first tests had four-phonon rates from the quartic constants alone. With this record's method, on r²SCAN's or r²SCAN+rVV10's forces from the DFT code, 68 crystals' conductivities near 300 K lay a median of 12% above their measured values, and missed them by a factor of 1.3 on average. Most of those have no molecular ion."}, "notes": ["The conductivity is a mean over directions, for the perfect lattice as it is at 0 K, whether or not that survives to this temperature.", "The force constants were fitted to the forces in 70 randomly displaced supercells, with Born charges found by perturbation theory with r²SCAN.", "The strongest bonds set the cubic forces' share, which says little of a loosely held atom.", "The carriers' medians are weighted by the heat that each mode carries, and that of the free path needn't be the product of the other two. These medians follow whichever modes still carry the heat, so more scattering can raise them.", "Branches are counted from the lowest at each wavevector.", "The phonons' mesh has 165 wavevectors, and a listed mode's share of the heat is that of all its equivalent wavevectors together. The modes nearest Γ also stand for the longer waves that the mesh misses, so their shares, and those of the lowest frequencies, depend on the mesh.", "Tunnelling between branches is in the conductivity, and is left out of the shares of the heat and of the medians.", "Hydrogen's zero-point motion is large, and its effect on the force constants is left out. In our test, r²SCAN gave LiH 1.5 times its measured conductivity, and NaH 3 times a pressed pellet's.", "An element's sites are numbered in the order in which the structure lists them.", "Wavevectors q are in the reciprocal axes of the conventional cell.", "The remaining notes are on the crystal's structure and ground state.", "The gap in r²SCAN is typically 20 to 30% too narrow, by our tests."], "structure": {"cell": {"a": 3.93, "b": 11.183, "c": 8.36, "beta": 103.4}, "sites": [["K", "4e", 0.2435, 0.1642, 0.46], ["H", "4e", 0.3204, 0.6546, 0.6852], ["C", "4e", 0.3001, 0.6055, 0.4348], ["C", "4e", 0.4025, 0.5894, 0.6053], ["C", "4e", 0.4057, 0.5103, 0.3226], ["O", "4e", 0.1316, 0.6951, 0.367], ["O", "4e", 0.3172, 0.5278, 0.17]], "relaxed_in": "r²SCAN", "starting_structure": "a measured one from the Crystallography Open Database"}, "values": {"conductivity_W_per_m_K": 1.1, "conductivity_by_axis_W_per_m_K": {"a": 0.88, "b": 0.97, "c": 1.4}, "principal_conductivities_W_per_m_K": [0.88, 0.97, 1.5], "isotopically_pure_conductivity_W_per_m_K": 1.1, "conductivity_in_100_nm_grains_W_per_m_K": 1.0, "conductivity_by_axis_within_one_100_nm_grain_W_per_m_K": {"a": 0.78, "b": 0.88, "c": 1.3}, "frequency_below_which_heat_is_carried_in_100_nm_grains_cm-1": {"50%": 50, "90%": 110}, "percent_of_heat_by_the_lowest_three_branches_in_100_nm_grains": 61, "lattice_thermal_diffusivity_mm2_per_s": 0.63, "isochoric_heat_capacity_MJ_per_m3_K": 1.75, "heat_carriers": {"median_free_path_nm": 7.4, "median_speed_km_per_s": 2.0, "median_lifetime_ps": 3.3, "percent_of_heat_capacity_that_carries_half_the_heat": 1.4}, "frequency_below_which_heat_is_carried_cm-1": {"50%": 44, "90%": 106}, "percent_of_heat_by_frequency_cm-1": {"0 to 20": 5, "20 to 40": 36, "40 to 60": 23, "60 to 80": 16, "80 to 100": 8, "100 to 120": 5, "120 to 140": 3, "over 140": 4}, "percent_of_heat_by_branch": {"1": 26, "2": 20, "3": 19, "4": 4, "5": 8, "6": 4, "7 to 84": 19}, "modes_that_carry_the_most_heat": [{"branch": 3, "at": "q = (0, 0, 1/5)", "equivalent_wavevectors": 2, "frequency_cm-1": 42, "speed_km_per_s": 4.6, "lifetime_ps": 7.2, "percent_of_heat": 4.0}, {"branch": 3, "at": "q = (1/11, 0, 0)", "equivalent_wavevectors": 2, "frequency_cm-1": 27, "speed_km_per_s": 3.6, "lifetime_ps": 12, "percent_of_heat": 3.9}, {"branch": 3, "at": "q = (1/11, 0, −1/5)", "equivalent_wavevectors": 2, "frequency_cm-1": 38, "speed_km_per_s": 4.3, "lifetime_ps": 6.9, "percent_of_heat": 3.3}, {"branch": 1, "at": "q = (1/11, 1/3, 0)", "equivalent_wavevectors": 4, "frequency_cm-1": 23, "speed_km_per_s": 2.0, "lifetime_ps": 13, "percent_of_heat": 2.8}, {"branch": 2, "at": "q = (0, 1/3, 1/5)", "equivalent_wavevectors": 4, "frequency_cm-1": 31, "speed_km_per_s": 2.2, "lifetime_ps": 8.9, "percent_of_heat": 2.5}, {"branch": 1, "at": "q = (1/11, 1/3, −1/5)", "equivalent_wavevectors": 4, "frequency_cm-1": 23, "speed_km_per_s": 1.9, "lifetime_ps": 12, "percent_of_heat": 2.2}, {"branch": 1, "at": "q = (1/11, 0, 0)", "equivalent_wavevectors": 2, "frequency_cm-1": 15, "speed_km_per_s": 2.0, "lifetime_ps": 21, "percent_of_heat": 2.2}, {"branch": 1, "at": "q = (1/11, 0, −1/5)", "equivalent_wavevectors": 2, "frequency_cm-1": 20, "speed_km_per_s": 2.2, "lifetime_ps": 17, "percent_of_heat": 2.0}], "heat_capacity_weighted_anharmonic_linewidth_percent_of_frequency": 3.3, "that_linewidth_without_four_phonon_scattering_percent": 2.0, "cubic_forces_at_classical_thermal_displacements_percent_of_harmonic": 13, "four_phonon_percent_of_heat_carrying_phonons_scattering": 14, "tunnelling_percent_of_conductivity": 19}, "ground_state": {"method": "r²SCAN", "program": "dft", "energy_above_hull_meV_per_atom": 223, "magnetic_order": "none"}, "notes_on_the_results": {"notes": ["The isotopes' scattering is by Tamura's formula, with each atom's density of modes from our own sum over 11,904 wavevectors, in place of phono3py's widths.", "The four-phonon rates are our own sum of the golden rule. Beside the quartic constants, their amplitude has the cubic ones in second order, which cancel much of the quartic term where stiff bonds swing. Here four-phonon scattering still gives much of the mean linewidth. Small errors in the fitted constants can spoil that cancellation, so the linewidth may be too high, and the conductivity too low.", "Resonances, which the three-phonon rates already count, are subtracted from the four-phonon ones, and a rate that then falls below zero is set to zero.", "The direction of the lowest principal value lies 4° from a.", "The conductivity along b may not be converged, since the mesh of phonons has no more wavevectors along b than the coarser one that checks it.", "The conductivity would be 16% higher without four-phonon scattering, and 1% lower in the relaxation-time approximation.", "Our own correction for the longest sound waves, which phono3py's mesh samples poorly, gives 13% of the conductivity.", "The grains' walls are taken to scatter every phonon. The conductivity in grains includes 0.21 W/(m K) of tunnelling, which was calculated again with the walls' scattering added to the modes' widths. The values by axis within one grain include tunnelling.", "Tunnelling isn't calculated again for the mean values without four-phonon scattering and with one isotope of each element, but is held at 0.21 W/(m K).", "By the fitted force constants, the lowest optical mode at Γ is 57 cm⁻¹, moving the atoms mostly along a, with 47% of its kinetic energy on K, 42% on O (26% on O1 and 16% on O2) and 11% on C; and the lowest mode of the waves that double the cell, at q = (0, 1/2, 0), is 32 cm⁻¹, moving the atoms mostly along a, with 38% of its kinetic energy on K, 33% on O (19% on O1 and 15% on O2) and 28% on C (10% on C1). Under 40 cm⁻¹ the fit can be off by tens of cm⁻¹, and can hide a weak instability. A mode can be low because its atoms are heavy, so these shares needn't show which atom is held most loosely.", "A separate calculation of its harmonic spectrum, by frozen waves, found no imaginary mode at its own wavevectors."]}, "run_times": {"this_property": ["Drawing of randomly displaced supercells: 3 s on 4 vCPUs (AMD EPYC).", "r²SCAN single point, 72 runs: from 6 s (84 atoms, 4 k-points) to 28 s (140 atoms, 8 k-points) on 16 vCPUs (AMD EPYC), summing to 14 min.", "r²SCAN single point, 2 runs (84 atoms, 2 k-points): 13 to 15 s each on 4 vCPUs (AMD EPYC).", "r²SCAN DFPT permittivity and Born charges with their ground state (28 atoms, 48 k-points, further k-points of its own for the field's response): 21 s on 16 vCPUs (AMD EPYC).", "phono3py and our own script, phonon Boltzmann transport with three-phonon scattering and randomly sampled four-phonon processes, after a fit of force constants to given forces (28 atoms, 165 three-phonon q-points): 24 min on 16 vCPUs (AMD EPYC).", "Together these used 10 vCPU-hours."]}}